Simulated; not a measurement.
{"formula": "CoSe5", "space_group": "P2/m", "property": "orbital make-up of the electronic states", "method": {"name": "r²SCAN, with Löwdin's projections of the states", "program": "our DFT code", "known_error": "In our tests on 61 crystals, our DFT code and VASP agreed within 0.05 eV on a centre and 1 point on a share nine times in ten, but another choice of orbitals often changes a share by 10 to 60% of itself, and typically moves a centre by 0.1 eV, or by 0.3 for an early metal's d and 0.7 for a metal's p."}, "notes": ["Our DFT code projects the states on free atoms' orbitals, made orthogonal by Löwdin's method, and our own script averages over energy, so counts and shares are approximate.", "A shell's centre is the mean energy of the middle 80% of its filled states, over all its element's atoms, and its marks are the means around their 10% and 90% points. Its count includes its share of the bonds, so a formally empty shell has one too.", "Energies are from the Fermi level, and states are counted down to −12 eV, or −17 for Se 4p. A shell may have gaps between its marks, so its centre is a mean and needn't be a level. Weight in a distant band can pull a mark far out, and the centre too.", "Densities of states are of both spins, and are converged to about 5%, except beside narrow peaks and in dips. Those at the Fermi level are averaged over about 0.1 eV, so beside a steep edge they take in its tail.", "The rest of the states lies in shells that aren't named, such as most elements' outer s, or in no orbital, as between the atoms. Most metals' empty p shells aren't projected on, so their neighbours' counts and shares take in part of that weight.", "These states are calculated without spin–orbit coupling, which would split Se 4p."], "structure": {"cell": {"a": 4.769, "b": 3.555, "c": 7.477, "beta": 89.96}, "sites": [["Co", "1a", 0, 0, 0], ["Se", "1f", 0, 0.5, 0.5], ["Se", "2m", 0.2227, 0, 0.715], ["Se", "2n", 0.2957, 0.5, 0.0988]], "relaxed_in": "r²SCAN", "starting_structure": "a calculated one from the Alexandria database"}, "values": {"filled_shells": {"Co 3d": {"electrons_per_atom": 7.8, "centre_eV": -1.83, "lower_mark_eV": -3.8, "upper_mark_eV": -0.6}, "Se 4p": {"electrons_per_atom": 4.1, "centre_eV": -3.34, "lower_mark_eV": -6.9, "upper_mark_eV": -0.7}}, "states_at_the_fermi_level_per_eV_per_atom": 0.51, "mean_states_per_eV_per_atom_in_ranges_from_the_fermi_level": {"−1.5 to 0 eV": 0.95, "−0.3 to 0 eV": 0.67, "0 to 0.3 eV": 0.38, "0 to 1.5 eV": 0.29}, "shares_at_the_fermi_level_percent": {"Se 4p": 73, "Co 3d": 21, "the rest": 6}, "states_at_the_fermi_level_per_eV_per_atom_of_its_element": {"Co 3d": 0.64, "Se 4p": 0.45}}, "ground_state": {"method": "r²SCAN", "program": "our DFT code", "energy_above_hull_meV_per_atom": 100, "magnetic_order": "none"}, "notes_on_the_results": {"notes": ["Within 1.5 eV of the Fermi level the density of states, per eV and atom and averaged over about 0.1 eV, is highest (1.55) at −1.25 eV. It stays above half of that from −2.68 to −0.38 eV, which reaches beyond those 1.5 eV. Within 1.5 eV of the Fermi level it is lowest (0.035) at +0.65 eV."]}, "run_times": {"this_property": ["Our DFT code, r²SCAN single point with density of states (6 atoms, 400 k-points, 2,394-point k-mesh for the density of states): 25 s on 16 vCPUs (AMD EPYC)."]}}